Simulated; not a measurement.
{"formula": "TiCrRh6", "space_group": "P4/mmm", "property": "electric field gradients and quadrupole couplings", "method": {"name": "r²SCAN", "program": "dft", "known_error": "In our tests on 74 crystals, none a known magnet or with a U, 83 quadrupole couplings lay typically 10% from the measured ones, but small ones can be far off, and in four salts with nearly degenerate d orbitals Fe's Mössbauer splittings were mostly 1.6 to 3 times too large."}, "notes": ["The gradients are for atoms at rest. Vzz is the tensor's principal value of largest size. A coupling is the size of eQVzz/h, for the isotope's tabulated quadrupole moment Q (Stone, IAEA, INDC(NDS)-0833, 2021). A site's number counts its element's sites in the structure's order.", "The gradients are those of the magnetic state, whose order, uneven filling of the orbitals or slight distortion can give a site a gradient or an asymmetry that the structure's symmetry forbids. Where it makes a site's atoms differ, the largest is given. An NQR line leaves out the hyperfine field of that order, which would split it.", "The remaining notes are on the crystal's structure and ground state.", "r²SCAN puts the magnetic metals Cr, Fe and Co too low in energy beside many of their compounds, so one that has been made can seem unstable, most of all where that element is among its competing phases.", "r²SCAN can give a metal moments that are too large, or that the real one lacks, and can choose the wrong order."], "caution": "Some of these results are doubtful; see the notes after them.", "structure": {"cell": {"a": 5.376, "c": 3.807}, "sites": [["Ti", "1a", 0, 0, 0], ["Cr", "1c", 0.5, 0.5, 0], ["Rh", "2f", 0, 0.5, 0], ["Rh", "4k", 0.2527, 0.2527, 0.5]], "relaxed_in": "r²SCAN", "starting_structure": "a calculated one from the Alexandria database"}, "values": {"sites": {"Ti": {"Vzz_1e21_V_per_m2": -0.34, "asymmetry": 0.0, "Vzz_axis": "along c", "isotope": "49Ti", "quadrupole_coupling_size_MHz": 2.05, "highest_NQR_line_MHz": 0.44}, "Cr": {"Vzz_1e21_V_per_m2": 0.61, "asymmetry": 0.0, "isotope": "53Cr", "quadrupole_coupling_size_MHz": 2.21, "highest_NQR_line_MHz": 1.1}, "Rh1": {"Vzz_1e21_V_per_m2": 3.56, "asymmetry": 0.74}, "Rh2": {"Vzz_1e21_V_per_m2": -2.52, "asymmetry": 0.11}}}, "ground_state": {"method": "r²SCAN", "program": "dft", "energy_above_hull_meV_per_atom": 17, "magnetic_order": "antiferromagnetic"}, "notes_on_the_results": {"notes": ["At Ti, a coarser mesh of k-points changes the gradient by 6%.", "At Cr, Rh1 and Rh2, a coarser mesh of k-points may change the gradient by up to a quarter, or by 0.04 × 10²¹ V/m² where it is small."]}, "run_times": {"this_property": ["r²SCAN single point with electric field gradients, 2 runs (16 atoms, spin-polarised): 19 s (392 k-points) and 62 s (864 k-points) on 16 vCPUs."]}}